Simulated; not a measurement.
{"formula": "PbF2", "space_group": "Fm-3m", "property": "the electronic and static permittivities, Born charges and optical vibrations at Γ", "method": {"name": "the dielectric response, starting from the crystal as relaxed in r²SCAN", "program": "our DFT code", "run_in": "r²SCAN", "as_run": ["Our DFT code calculated the response to a field and the vibrations at Γ by perturbation theory in r²SCAN, for the relaxed crystal."], "by_quantity": ["birefringence: r²SCAN, of the electrons alone, at long wavelengths; in size", "refractive index: r²SCAN, of the electrons alone, at long wavelengths"], "in_general": "Perturbation theory gives the electronic permittivity and, except in most magnets, the Born charges. Where it can't take the ground state's functional, another stands in. Harmonic vibrations give the ions' part. Against measurements, r²SCAN's electronic permittivity was typically 5% off (HSE06's 2%), at worst 31% high or 66% low, and the top frequency 3%. Across 120 crystals, r²SCAN's static permittivity was typically 4% off below 20, and 21% above. Our DFT code gives the electrons' response and force constants. A repeat uses VASP. Our own scripts take slopes where runs give only forces or Berry phases, impose symmetry and sum rules, find the modes, and apply Gonze and Lee's formulas."}, "notes": ["Our DFT code calculated the response to a field and the vibrations at Γ by perturbation theory in r²SCAN, for the relaxed crystal."], "values": {"electronic_permittivity": 3.18, "static_permittivity": 30.7, "refractive_index": 1.782, "birefringence": 0, "lowest_optical_vibration_at_Γ_in_cm⁻¹": 105, "highest_vibration_at_Γ_without_the_longitudinal_shift_in_cm⁻¹": 250, "highest_vibration_at_Γ_with_the_longitudinal_shift_in_cm⁻¹": 328}, "structure": {"cell": {"a": 5.921}, "sites": [["Pb", "4a", 0, 0, 0], ["F", "8c", 0.25, 0.25, 0.25]], "relaxed_in": "r²SCAN", "starting_structure": "a measured one from the Crystallography Open Database"}, "notes_on_the_results": {"notes": ["Electronic permittivity ε∞, with the ions held: 3.18. Well below the gap and above the vibrations, the mean gives a refractive index of 1.782.", "Born charges in e, as means over directions: Pb +3.22, F −1.61.", "Static permittivity, with the ions free and the cell held: 30.7. The ions' part comes from the vibration at 105 cm⁻¹, whose kinetic energy is 85% F and 15% Pb.", "Optical vibrations at Γ, without the longitudinal shift, in cm⁻¹: 105* (×3), 250 (×3). Those marked * are infrared-active. The lowest one's kinetic energy is 85% F and 15% Pb, and the highest one's 100% F. With the field that a long polar wave brings, the highest frequency in any direction is 328 cm⁻¹, and that vibration's kinetic energy is 85% F and 15% Pb."]}, "run_times": {"this_calculation": ["Our DFT code, r²SCAN DFPT Γ-point phonons, permittivity and Born charges with their ground state (3 atoms, 6×6×6 k-mesh): 15 s on 4 vCPUs (Intel Xeon)."]}}